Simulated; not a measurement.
{"formula": "Sr2CuUO6", "space_group": "C2/m", "property": "effective masses", "method": {"name": "r²SCAN without spin–orbit coupling or phonons, as the bare bands' conductivity masses, averaged over each edge's carriers at 300 K", "program": "The DFT code and BoltzTraP2 26.3.1"}, "notes": ["A carrier's mass is the harmonic mean over directions.", "The distance to the next band is the least at one k-point, among the states within 0.1 eV of the edge.", "The masses are averaged over magnetic domains.", "The moments are held in their order, which a real crystal may have lost at 300 K. Another order, even of nearly the same energy, can halve or double a heavy mass.", "Values are capped at 50 mₑ. A heavier mass is only rough, and the interpolation's noise can make it far too light.", "In reality an actinide's 5f bands are much changed by spin–orbit coupling and by correlation, which are left out, so the figures for any edge that is made of them are only a rough guide.", "The remaining notes are on the crystal's structure and ground state.", "With spin–orbit coupling a gap in r²SCAN is usually too narrow, so it needn't be nearer the real one than the gap without.", "r²SCAN can choose the wrong magnetic order, or give one to a crystal that really has none."], "caution": "Some of these results are doubtful; see the notes after them.", "values": {"electron_mass_mₑ": "over 50", "electron_masses_by_direction_mₑ": {"along b": 36, "at 5° from c": 42, "at 5° from the normal to the bc plane": "over 50"}, "electron_density_of_states_mass_mₑ": 31, "effective_density_of_conduction_states_at_300_K_per_cm3": 4.4e+21, "distance_to_the_next_conduction_band_of_its_spin_eV": 0.0, "hole_mass_mₑ": 2.5, "hole_masses_by_direction_mₑ": {"along c": 1.6, "along b": 1.9, "normal to the bc plane": "over 50"}, "hole_density_of_states_mass_mₑ": 5.6, "effective_density_of_valence_states_at_300_K_per_cm3": 3.3e+20, "distance_to_the_next_valence_band_of_its_spin_eV": 0.16}, "structure": {"cell": {"a": 10.317, "b": 5.597, "c": 5.697, "beta": 121.17}, "sites": [["Sr", "4i", 0.2563, 0, 0.782], ["Cu", "2a", 0, 0, 0], ["U", "2d", 0, 0.5, 0.5], ["O", "4i", 0.2793, 0, 0.3706], ["O", "8j", 0.0496, 0.2425, 0.8089]], "relaxed_in": "r²SCAN", "starting_structure": "a calculated one from the Alexandria database"}, "ground_state": {"method": "r²SCAN", "program": "dft", "energy_above_hull_meV_per_atom": 50, "magnetic_order": "antiferromagnetic"}, "notes_on_the_results": {"notes": ["Electrons: 36.5 mₑ along b, 42.3 at 5° from c and 490 at 5° from the normal to the bc plane, with a harmonic mean of 57. Their density-of-states mass, with all bands and valleys, is 31.4 mₑ. At the edge's own wavevector, the next band of its spin lies 0.06 eV higher. Among the states within 0.1 eV of the edge, that vertical distance falls to zero.", "Holes: 1.55 mₑ along c, 1.85 along b and 350 normal to the bc plane, with a harmonic mean of 2.52. Their density-of-states mass, with all bands and valleys, is 5.62 mₑ. At the edge's own wavevector, the next band of its spin lies 0.26 eV lower. Among the states within 0.1 eV of the edge, that vertical distance falls to about 0.16 eV.", "The gap of these bands, 1.39 eV, is well under HSE06's, 3.25, but HSE06 can overstate the gaps of such compounds, so either may be the nearer.", "The magnetic cell is twice as large as the crystal's primitive cell. That folds the bands, so the next band can be the same one, brought from another wavevector.", "The remaining notes are on the crystal's structure and ground state.", "Without a U, the gap in r²SCAN of a compound with moments on an open d shell can be several times too narrow."], "on_the_method": {"known_error": "We have no test on magnets or on bands as narrow as its electrons', whose masses depend strongly on the functional, and whose real carriers often hop as small polarons."}}, "run_times": {"this_property": ["r²SCAN single point with band energies, 6 runs (20 atoms, 160 k-points, spin-polarised): from 12 s (bands at 1 k-point) to 1.8 min (bands at 320 k-points) on 16 vCPUs, summing to 4.9 min.", "BoltzTraP2, band interpolation and Boltzmann transport (20 atoms, 10 bands, 626 irreducible k-points): 10 s on 4 vCPUs (AMD EPYC).", "Together these used 79 vCPU-minutes."]}}